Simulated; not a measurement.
{"formula": "CaFe2PN", "space_group": "Cmcm", "property": "magnetocrystalline anisotropy and orbital moments", "method": {"name": "r²SCAN with spin–orbit coupling, by second variation with a local stand-in for r²SCAN's exchange–correlation kernel in the spins' response", "program": "dft", "known_error": "On 20 ferromagnetic metals in our tests, given their measured structures and orders, it had the measured easy direction for 15 and the anisotropy constant within a factor of two for 10, but another order can reverse its sign."}, "notes": ["Orbital moments are means over a site's atoms, within atomic spheres, in second variation, and positive where parallel to the atom's spin.", "None of the insulators with first-row d³ or high-spin d⁵ ions that we set against measurement had a measured anisotropy over 0.3 meV per magnetic atom. Where the calculated one was larger, PBE and r²SCAN have differed by as much as a factor of two or three.", "The finest k-mesh has 1,296 points, with 149 empty bands and a smearing of 0.1 eV.", "The anisotropy is for 0 K, and includes the dipolar energy. We haven't tested the orbital moments against measurements.", "The remaining notes are on the crystal's structure and ground state.", "r²SCAN can give a metal moments that are too large, or that the real one lacks, and can choose the wrong order.", "r²SCAN puts the magnetic metals Cr, Fe and Co too low in energy beside many of their compounds, so this crystal's energy above the hull may be too high."], "caution": "The crystal's structure or ground state is in some doubt; see the notes after the results.", "values": {"anisotropy_constant_MJ_per_m3": 1.82, "anisotropy_energy_meV_per_magnetic_atom": 0.38, "easy_axis": "b", "hard_axis": "c", "direction_is_clear_of_the_k_point_error": true, "orbital_moments_μB": {"spins along b": {"Fe": 0.05}, "spins along a": {"Fe": 0.025}}}, "structure": {"cell": {"a": 3.543, "b": 10.793, "c": 6.945}, "sites": [["Ca", "4c", 0, 0.4623, 0.25], ["Fe", "8f", 0, 0.166, 0.051], ["P", "4c", 0, 0.7346, 0.25], ["N", "4a", 0, 0, 0]], "relaxed_in": "r²SCAN", "starting_structure": "a calculated one from the Alexandria database"}, "ground_state": {"method": "r²SCAN", "program": "dft", "energy_above_hull_meV_per_atom": 5, "magnetic_order": "antiferromagnetic"}, "notes_on_the_results": {"notes": ["In the calculated order, spins are parallel out to 2.63 Å, and opposed in all of the Fe–Fe pairs at 2.76 Å and in none at 3.54 Å. The real crystal's pattern can be another.", "Spin–orbit coupling is added to the collinear state by second variation. In r²SCAN the spin moments within atomic spheres are Fe ±2.38 μB.", "The easiest direction is b. Spins along a cost 0.378 meV per magnetic atom more, and along c, the hardest, 0.492. The barrier between the first two is K = 1.82 MJ/m³, to within about 0.04 from the k-points and their smearing.", "In meV per magnetic atom, the energy along a less that along b is made of +0.40 from spin–orbit coupling in second variation and −0.03 from the dipolar fields of every atom's moment, an anion's too (without a sample's shape). Half the change in each element's spin–orbit energy is Ca +0.00, Fe +0.40, P +0.01, N −0.01. That splits what two elements cause together equally between them, and would add up to the first part if second order were exact.", "The remaining notes are on the crystal's structure and ground state.", "The ground state's bands, in r²SCAN, touch or overlap only slightly, and that functional can close a real gap."]}, "run_times": {"this_property": ["r²SCAN single point with force-theorem magnetic anisotropy, 2 runs (20 atoms, 162 k-points, spin-polarised): 1.8 min and 9.5 min (1,296-point k-mesh for the non-self-consistent bands) on 16 vCPUs (AMD EPYC).", "pymatgen, Ewald sums of magnetic dipoles: 1 s on 4 vCPUs (AMD EPYC).", "Together these used 3.0 vCPU-hours."]}}